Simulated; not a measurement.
{"property": "how strain changes a point defect's energies", "host": "fcc Rh", "formula": "Rh", "defect": "a vacancy of Rh", "symbol": "v_Rh", "method": "Plane-wave PAW DFT, in a supercell of 108 sites with 6×6×6 k-points, Methfessel–Paxton smearing of 0.2 eV and the defect's own symmetry, at 0 K and without vibrations, dispersion or spin–orbit coupling. It started on that site and was rattled and relaxed, and no other site was searched. PBEsol relaxed the atoms to 0.005 eV/Å without strain, and to 0.01 at each strain of the series. r²SCAN and RPBE each moved the atoms again, without strain. Each method has its own lattice and elastic constants, and its cutoff's middle is 390 eV in PBEsol, 450 eV in r²SCAN and 390 eV in RPBE. Each relaxed cell was searched for lower electronic states of that symmetry. A strained one starts from the unstrained structure and magnetic order, so another form may come lower under strain. Dipoles come from the stress less the perfect supercell's, averaged over the defect's own symmetry.", "known_error": "On about 4×4×4 k-points the main method (PBEsol, or RPBE in Fe, Co and Ni) missed 63 measured volumes of solutes and vacancies in elemental metals by just over 25% of their mean size on average, with every clear sign right, which narrowly fails a mark that was set beforehand. It was worst in iron and for both vacancies that were checked, whose contractions came out about twice the measured ones. No compound was checked. The series' departures from straight lines depend on the k-mesh, and are unsure.", "definitions": "Strain and stress are positive in tension. The conventional cell's a lies along x and its b in the plane of x and y, and tensors are listed as xx, yy, zz, yz, xz and xy. The elastic dipole is minus the formation energy's slope in the strain, with the atoms' chemical potentials fixed. The relaxation volume is that energy's slope in the pressure, where 1 Å³ is 6.24 meV/GPa. It's the crystal's change of volume at a fixed number of sites. An atom's listed neighbours are only its nearest, and may leave out bonds that are over about a tenth longer. So these volumes and the series leave out the new site that a vacancy's atom may take elsewhere, which its formation volume and enthalpy would include. Under biaxial strain the crystal is a film on the named plane with a free face, and under uniaxial stress a bar along the named direction with free sides, both by linear elasticity.", "notes": [], "host_crystal": {"space_group": "Fm-3m", "a_b_c_Å": {"PBEsol": [3.78, 3.78, 3.78], "r²SCAN": [3.8, 3.8, 3.8], "RPBE": [3.853, 3.853, 3.853]}, "volume_per_atom_Å3": {"PBEsol": 13.5, "r²SCAN": 13.72, "RPBE": 14.3}, "bulk_modulus_GPa": {"PBEsol": 296, "r²SCAN": 282, "RPBE": 239}, "elastic_constants_in_PBEsol_GPa": {"C11": 473, "C12": 208, "C44": 214}}, "structure_in_PBEsol": {"point_group_within_0.04_Å": "m-3m", "in_words": "A site of Rh, which in the perfect crystal has 12 neighbours at a mean 2.67 Å, is empty, with 12 Rh at 2.63 Å from its middle.", "nearest_atoms_Å": ["Rh 1.86 1.86 0.00", "Rh 1.86 0.00 1.86", "Rh 1.86 0.00 -1.86", "Rh -1.86 1.86 0.00", "Rh -1.86 -1.86 0.00", "Rh 0.00 -1.86 -1.86", "Rh -1.86 0.00 1.86", "Rh 0.00 1.86 1.86", "Rh 0.00 -1.86 1.86", "Rh 1.86 -1.86 0.00", "Rh -1.86 0.00 -1.86", "Rh 0.00 1.86 -1.86"]}, "elastic_dipole_eV": {"PBEsol": [-8.9, -8.9, -8.9, 0.0, 0.0, 0.0], "r²SCAN": [-8.6, -8.6, -8.6, 0.0, 0.0, 0.0], "RPBE": [-7.3, -7.3, -7.3, 0.0, 0.0, 0.0]}, "relaxation_volume_Å3": {"PBEsol": -4.8, "r²SCAN": -4.9, "RPBE": -4.9}, "slopes_of_the_formation_energy": {"meV_per_%_of_biaxial_strain": {"(1 1 1)": {"PBEsol": 130, "r²SCAN": 126, "RPBE": 108}}, "meV_per_%_of_strain_under_uniaxial_stress": {"[1 0 0]": {"PBEsol": 34, "r²SCAN": 33, "RPBE": 29}}}, "agreement_of_the_methods": "Each of the defect's volumes and slopes has 3 methods. Of the 3 that aren't close to zero, they agree on every sign, and their range is a median 16% of the largest size.", "series_in_PBEsol": {"hydrostatic_pressure": {"volume_change_%": [-1.5, 0.0, 1.5], "pressure_GPa": [4.63, 0.0, -4.26], "defect": {"change_in_formation_energy_meV": [-141, 0, 125], "mean_distance_from_an_empty_site_of_Rh_to_its_neighbours_Å": [2.616, 2.634, 2.653]}}, "biaxial_strain_on_(1 1 1)": {"strain_%": [-2.0, -1.0, 0.0, 1.0, 2.0], "stress_GPa": [-14.8, -6.96, 0.0, 6.14, 11.53], "volume_change_per_unit_strain": 1.47, "defect": {"change_in_formation_energy_meV": [-337, -149, 0, 113, 193], "mean_distance_from_an_empty_site_of_Rh_to_its_neighbours_Å": [2.602, 2.618, 2.634, 2.651, 2.668]}}, "uniaxial_stress_along_[1 0 0]": {"strain_%": [-1.0, 0.0, 1.0], "stress_GPa": [-3.49, 0.0, 3.43], "volume_change_per_unit_strain": 0.39, "defect": {"change_in_formation_energy_meV": [-42, 0, 28], "mean_distance_from_an_empty_site_of_Rh_to_its_neighbours_Å": [2.63, 2.634, 2.638]}}}, "run_times": ["PBEsol relaxation, in the DFT code (107 atoms): 33 s on 32 vCPUs (AMD EPYC).", "PBEsol relaxation and search for lower states of the perfect supercell, in the DFT code (108 atoms): 90 s on 32 vCPUs (AMD EPYC).", "PBEsol relaxation and search for lower states, in the DFT code (107 atoms): 308 s on 32 vCPUs (AMD EPYC).", "PBEsol relaxations and searches for lower states under strain of the perfect supercell, in the DFT code, 3 runs (108 atoms): 235 to 547 s each on 32 vCPUs (AMD EPYC).", "PBEsol relaxations and searches for lower states under strain, in the DFT code, 3 runs (107 atoms): 423 to 825 s each on 32 vCPUs (AMD EPYC).", "r²SCAN relaxation and search for lower states of the perfect supercell, in the DFT code (108 atoms): 166 s on 32 vCPUs (AMD EPYC).", "r²SCAN relaxation and search for lower states, in the DFT code (107 atoms): 395 s on 32 vCPUs (AMD EPYC).", "RPBE relaxation and search for lower states of the perfect supercell, in the DFT code (108 atoms): 82 s on 32 vCPUs (AMD EPYC).", "RPBE relaxation and search for lower states, in the DFT code (107 atoms): 347 s on 32 vCPUs (AMD EPYC)."]}